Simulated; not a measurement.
{"formula": "Sr3Ag3Zn2", "space_group": "Cmcm", "property": "relaxed structure and formation energy", "method": {"name": "r²SCAN", "program": "dft", "known_error": "On alloys and other crystals with few anions or none in our tests, it missed measured formation enthalpies by 0.05 eV per atom and volumes by 1.5% on average. Its competing phases and elements may have used any of our builds. Put on one zero, their energies agreed within 0.13 meV per atom in nine of ten, but about one magnetic run in fifty ended in another state."}, "notes": ["A learned potential took the relaxation's first steps, and DFT finished it. No distortion of lower symmetry was looked for, except any that an order of spins or orbitals brings, so the crystal may be unstable against one.", "The hull is built from a list of measured and predicted phases of these elements, in the same method. Most of those were relaxed by a learned potential and then loosely by DFT, which in a few left the potential's cell as it was.", "In our tests the cohesive energies of 22 transition metals missed by 0.4 eV per atom on average, and a compound carries its elements' errors in proportion.", "The states at the Fermi level are averaged over about 0.1 eV.", "A label such as Sr1 counts that element's sites, in the structure's order.", "The formation energy is relative to fcc Sr (ferromagnetic in r²SCAN, unlike the real metal; the moments lower that metal by about 8 meV per Sr atom), fcc Ag and hcp Zn.", "Our list of phases has no other structure of this formula, so none was compared."], "structure": {"cell": {"a": 4.676, "b": 11.396, "c": 15.868}, "sites": [["Sr", "4c", 0, 0.1186, 0.25], ["Sr", "8f", 0, 0.4061, 0.104], ["Ag", "4c", 0, 0.8171, 0.25], ["Ag", "8f", 0, 0.1199, 0.0392], ["Zn", "8f", 0, 0.297, 0.5972]], "relaxed_in": "r²SCAN", "before_relaxation": {"source": "a calculated one from the Alexandria database", "space_group": "Cmcm", "cell": {"a": 4.738, "b": 11.442, "c": 15.978}, "sites": [["Sr", "4c", 0, 0.1209, 0.25], ["Sr", "8f", 0, 0.4072, 0.1043], ["Ag", "4c", 0, 0.8211, 0.25], ["Ag", "8f", 0, 0.1191, 0.0395], ["Zn", "8f", 0, 0.2958, 0.5968]]}}, "values": {"formation_energy_eV_per_atom": -0.269, "energy_above_hull_meV_per_atom": 11, "cohesive_energy_eV_per_atom": 2.39, "band_gap_eV": 0.0, "states_at_fermi_level_per_eV_per_atom": 0.55, "unenhanced_sommerfeld_coefficient_mJ_per_K2_per_mol_of_atoms": 1.3, "density_g_per_cm3": 5.63, "volume_Å3_per_atom": 26.42, "magnetic_order": "none", "dimensions_of_bonding": 3, "is_polar": false, "nearest_neighbours_Å": {"Ag–Zn": 2.69, "Sr–Ag": 3.25}, "neighbours": {"Sr1": "5 Ag (2 at 3.25, 2 at 3.35 and 1 at 3.44 Å), 4 Zn at 3.50 Å and 6 Sr (2 at 4.01 and 4 at 4.09 Å)", "Sr2": "7 Ag at 3.27 to 3.53 Å, 4 Zn (2 at 3.29, 1 at 3.39 and 1 at 3.43 Å) and 4 Sr (1 at 3.93, 1 at 4.01 and 2 at 4.09 Å)", "Ag1": "2 Zn at 2.75 Å (124° apart) and 7 Sr (2 at 3.25 and 5 at 3.44 Å)", "Ag2": "3 Zn (2 at 2.69 and 1 at 2.96 Å), 1 Ag at 3.00 Å and 6 Sr at 3.27 to 3.53 Å", "Zn": "4 Ag (2 at 2.69, 1 at 2.75 and 1 at 2.96 Å) and 6 Sr at 3.29 to 3.50 Å"}, "lowest_mixture_of_other_formulas": [{"formula": "SrAg", "space_group": "Pnma", "share_of_atoms": 0.55, "formation_energy_eV_per_atom": -0.289, "structure_is_from": "the Materials Project"}, {"formula": "SrZn5", "space_group": "Pnma", "share_of_atoms": 0.3, "formation_energy_eV_per_atom": -0.26, "structure_is_from": "the Materials Project"}, {"formula": "SrAg2", "space_group": "Imma", "share_of_atoms": 0.15, "formation_energy_eV_per_atom": -0.287, "structure_is_from": "the Materials Project"}], "energy_above_that_mixture_meV_per_atom": 11}, "notes_on_the_results": {"notes": ["The relaxed crystal is itself among the listed phases, one from Alexandria.", "No lower state came from starting with parallel spins."]}, "run_times": {"relaxation_and_ground_state": ["The learned potential PET-MAD, first guess at the structure, which DFT may not use (16 atoms): 11 s on 4 vCPUs (Intel Xeon).", "r²SCAN single point, 2 runs (16 atoms): 17 s (96 k-points, light settings) and 36 s (24 k-points, spin-polarised) on 4 vCPUs (AMD EPYC).", "r²SCAN single point, 3 runs (16 atoms): from 18 s to 21 s (both of those: 96 k-points, spin-polarised, light settings) on 16 vCPUs (AMD EPYC), summing to 58 s.", "r²SCAN relaxation, 2 runs (16 atoms, 5 steps): 23 s (96 k-points) and 38 s (288 k-points) on 16 vCPUs (AMD EPYC).", "r²SCAN single point with band energies (16 atoms, 120 k-points, bands at 112 k-points): 31 s on 16 vCPUs (AMD EPYC).", "Together these used 44 vCPU-minutes."]}}